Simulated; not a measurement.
{"formula": "ScCo2As2", "space_group": "P4/nmm", "property": "orbital make-up of the electronic states", "method": {"name": "r²SCAN, with Löwdin's projections of the states", "program": "our DFT code", "known_error": "In our tests on 61 crystals, our DFT code and VASP agreed within 0.05 eV on a centre and 1 point on a share nine times in ten, but another choice of orbitals often changes a share by 10 to 60% of itself, and typically moves a centre by 0.1 eV, or by 0.3 for an early metal's d and 0.7 for a metal's p."}, "notes": ["Our DFT code projects the states on free atoms' orbitals, made orthogonal by Löwdin's method, and our own script averages over energy, so counts and shares are approximate.", "A shell's centre is the mean energy of the middle 80% of its filled states, over all its element's atoms, and its marks are the means around their 10% and 90% points. Its count includes its share of the bonds, so a formally empty shell has one too.", "Energies are from the Fermi level, and states are counted down to −12 eV, or −17 for Sc 3d, As 4s and As 4p. A shell may have gaps between its marks, so its centre is a mean and needn't be a level. Weight in a distant band can pull a mark far out, and the centre too.", "Densities of states are of both spins, and are converged to about 5%, except beside narrow peaks and in dips. Those at the Fermi level are averaged over about 0.1 eV, so beside a steep edge they take in its tail.", "The rest of the states lies in shells that aren't named, such as most elements' outer s, or in no orbital, as between the atoms. Most metals' empty p shells aren't projected on, so their neighbours' counts and shares take in part of that weight.", "The d shell of Sc is wide enough to take in part of the neighbours' states, so its weight in the filled states and at the Fermi level can be too high.", "The remaining notes are on the crystal's structure and ground state.", "r²SCAN puts the magnetic metals Cr, Fe and Co too low in energy beside many of their compounds, so one that has been made can seem unstable, most of all where that element is among its competing phases.", "r²SCAN can give a metal moments that are too large, or that the real one lacks, and can choose the wrong order."], "caution": "The crystal's structure or ground state is in some doubt; see the notes after the results.", "structure": {"origin_choice": 2, "cell": {"a": 3.995, "c": 9.145}, "sites": [["Sc", "2c", 0.25, 0.25, 0.2503], ["Co", "2a", 0.75, 0.25, 0], ["Co", "2c", 0.25, 0.25, 0.6185], ["As", "2b", 0.75, 0.25, 0.5], ["As", "2c", 0.25, 0.25, 0.865]], "relaxed_in": "r²SCAN", "starting_structure": "a calculated one from the Alexandria database"}, "values": {"filled_shells": {"Sc 3d": {"electrons_per_atom": 1.9, "centre_eV": -2.29, "lower_mark_eV": -7.5, "upper_mark_eV": -0.3}, "Co 3d": {"electrons_per_atom": 8.0, "centre_eV": -1.96, "lower_mark_eV": -4.4, "upper_mark_eV": -0.7}, "As 4s": {"electrons_per_atom": 1.6, "centre_eV": -12.33, "lower_mark_eV": -14.1, "upper_mark_eV": -7.9}, "As 4p": {"electrons_per_atom": 3.7, "centre_eV": -4.79, "lower_mark_eV": -7.2, "upper_mark_eV": -1.9}}, "states_at_the_fermi_level_per_eV_per_atom": 0.49, "mean_states_per_eV_per_atom_in_ranges_from_the_fermi_level": {"−1.5 to 0 eV": 0.98, "−0.3 to 0 eV": 0.51, "0 to 0.3 eV": 0.46, "0 to 1.5 eV": 0.48}, "shares_at_the_fermi_level_percent": {"Co 3d": 49, "Sc 3d": 26, "As 4p": 16, "As 4s": 2, "the rest": 7}, "states_at_the_fermi_level_per_eV_per_atom_of_its_element": {"Sc 3d": 0.63, "Co 3d": 0.61, "As 4s": 0.027, "As 4p": 0.2}}, "ground_state": {"method": "r²SCAN", "program": "our DFT code", "energy_above_hull_meV_per_atom": 166, "magnetic_order": "ferromagnetic", "kind_of_order_is_decided_in_this_method": false}, "notes_on_the_results": {"notes": ["Within 1.5 eV of the Fermi level the density of states, per eV and atom and averaged over about 0.1 eV, is highest (1.51) at −1.10 eV. It stays above half of that from −2.33 to −0.48 eV, which reaches beyond those 1.5 eV. Within 1.5 eV of the Fermi level it is lowest (0.23) at +0.75 eV.", "The remaining notes are on the crystal's structure and ground state.", "The magnetic order is undecided, since the lowest states are too close to rank with confidence."]}, "run_times": {"this_property": ["Our DFT code, r²SCAN single point with density of states (10 atoms, 324 k-points, 2,023-point k-mesh for the density of states, spin-polarised): 36 s on 16 vCPUs (Intel Xeon)."]}}